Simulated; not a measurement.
{"series": "Hf0.5Zr0.5O2 with 2 X on cation sites and 1 anion vacancy, in a cell of 32 formula units, as a (111) film at +2% strain", "what_changes": "the element X", "about": "These values are gathered from the members' own records, and the series may have further members that aren't given here. A pair of members is compared in the methods that have both. The methods disagree on it if two put it in opposite orders, each by more than any stated margin, and it's otherwise too close to tell if one is within that margin. Signs are counted likewise. A percentage is null where the mean size is within the margin. Agreement between methods doesn't show that they're right.", "quantities": [{"quantity": "the monoclinic (P2₁/c) phase's energy over that of the polar phase in the film's named orientation, in meV per formula unit"}, {"quantity": "the tetragonal (P4₂/nmc) phase's energy over that of the polar phase in the film's named orientation, in meV per formula unit"}, {"quantity": "the best-oriented polar phase's energy over that of the polar phase in the film's named orientation, in meV per formula unit"}, {"quantity": "the polar phase's gap, in eV", "methods_and_checks": ["DFT, from structures that the learned potential PET-MAD proposed. Each semilocal functional has its own relaxations, and any other method is a single point on those of r²SCAN+rVV10. A film is a bulk cell, strained from its own composition's stress-free polar phase. The gap counts a defect's level. The nearest checks against measurements follow. The HSE06 gap, against a film of Hf0.5Zr0.5O2: 6% too high on 1 value (mark 10%). This met our marks."]}, {"quantity": "the barrier to uniform reversal by the tetragonal structure, in meV per formula unit"}, {"quantity": "the barrier to uniform reversal across the cation planes, in meV per formula unit"}, {"quantity": "the barrier on the lowest free path found, in meV per formula unit"}, {"quantity": "the polarisation that reverses by the tetragonal structure, in μC/cm²", "methods_and_checks": ["DFT, from structures that the learned potential PET-MAD proposed. Each semilocal functional has its own relaxations, and any other method is a single point on those of r²SCAN+rVV10. A film is a bulk cell, strained from its own composition's stress-free polar phase. The nearest checks against measurements follow, for r²SCAN+rVV10. The polarisation by the tetragonal route, against spontaneous ones inferred from Y-doped HfO2 films: 12% off on 3 values (mark 20%). This met our marks. That polarisation, against √3 times the remanent one of (111) HfO2 films with Ce, Y or Zr: 2.1 times as large on 5 values (mark 20%); the changes are 46% off; 2 of 2 go the right way. This missed our marks. A remanent value counts only the part of a film that is polar and switches."], "agreement": {"margin": 0.3, "all methods": {"on_each_pair's_order": {"agree": 18, "disagree": 0, "too_close_to_tell": 3}}, "r²SCAN against r²SCAN+rVV10": {"on_each_pair's_order": {"agree": 18, "disagree": 0, "too_close_to_tell": 3}, "mean_difference": -2.37, "mean_absolute_difference_as_percent_of_the_mean_size": 5.6}, "PBEsol against r²SCAN+rVV10": {"on_each_pair's_order": {"agree": 12, "disagree": 0, "too_close_to_tell": 3}, "mean_difference": 0.65, "mean_absolute_difference_as_percent_of_the_mean_size": 1.5}, "LDA against r²SCAN+rVV10": {"on_each_pair's_order": {"agree": 12, "disagree": 0, "too_close_to_tell": 3}, "mean_difference": 2.98, "mean_absolute_difference_as_percent_of_the_mean_size": 6.9}}}, {"quantity": "the polarisation that reverses across the cation planes, in μC/cm²", "methods_and_checks": ["DFT, from structures that the learned potential PET-MAD proposed. Each semilocal functional has its own relaxations, and any other method is a single point on those of r²SCAN+rVV10. A film is a bulk cell, strained from its own composition's stress-free polar phase. The nearest checks against measurements follow, for r²SCAN+rVV10. The polarisation by the tetragonal route, against spontaneous ones inferred from Y-doped HfO2 films: 12% off on 3 values (mark 20%). This met our marks. That polarisation, against √3 times the remanent one of (111) HfO2 films with Ce, Y or Zr: 2.1 times as large on 5 values (mark 20%); the changes are 46% off; 2 of 2 go the right way. This missed our marks. A remanent value counts only the part of a film that is polar and switches."], "agreement": {"margin": 0.3, "all methods": {"on_each_pair's_order": {"agree": 15, "disagree": 0, "too_close_to_tell": 13}}, "r²SCAN against r²SCAN+rVV10": {"on_each_pair's_order": {"agree": 17, "disagree": 0, "too_close_to_tell": 11}, "mean_difference": 1.73, "mean_absolute_difference_as_percent_of_the_mean_size": 2.4}, "PBEsol against r²SCAN+rVV10": {"on_each_pair's_order": {"agree": 8, "disagree": 0, "too_close_to_tell": 13}, "mean_difference": -0.257, "mean_absolute_difference_as_percent_of_the_mean_size": 0.5}, "LDA against r²SCAN+rVV10": {"on_each_pair's_order": {"agree": 11, "disagree": 0, "too_close_to_tell": 10}, "mean_difference": -0.629, "mean_absolute_difference_as_percent_of_the_mean_size": 0.9}}}]}